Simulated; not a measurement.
{"formula": "Li2TlPuCl8", "space_group": "Cmmm", "property": "magnetic ground state among collinear orders", "method": {"name": "r²SCAN+rVV10", "program": "dft", "known_error": "On compounds of Ce, Yb and the actinides in our tests, it told rightly whether a magnet has a net moment or is an antiferromagnet in 29 of 41, and gave moments to 30 of 43 that have no magnetic order."}, "notes": ["The moments are spins alone, and a site's is that within a sphere whose radius is about 0.4 of its atom's shortest bond.", "The values with spin–orbit coupling rest on a further run, with no atom moved and the spins started along c. All the others leave it out. A small change in an actinide's spin doesn't show that the coupling matters little.", "A partly filled 5f shell has several states in r²SCAN, and a calculation can end in one that is up to 0.1 eV per atom above the lowest, with another gap and another ranking of the magnetic orders.", "The moments on plutonium are the spins alone, without the orbital moment, which opposes the spin and is usually as large or larger. The real moments on plutonium, and their order, may be quite different, or they may vanish. With five 5f electrons plutonium's real moment is about 1 μB at most, and with six it is zero, so a larger spin here doesn't mean a larger real moment.", "r²SCAN puts the filled 5f levels of plutonium too high and the empty ones too low, so the real gap may be much wider than r²SCAN's, as it was by 1.5 to 2 eV in our tests of three dioxides.", "With spin–orbit coupling a gap in r²SCAN+rVV10 is usually too narrow, so it needn't be nearer the real one than the gap without."], "caution": "Some of these results are doubtful; see the notes after them.", "values": {"magnetic_order": "ferromagnetic", "kind_of_order_is_decided_in_this_method": false, "net_moment_μB_per_formula_unit": 5.0, "magnetisation_T": 0.2, "site_moments_μB": {"Pu": 4.66}, "with_spin_orbit": {"sizes_of_spin_moments_μB": {"Pu": 4.46}, "net_spin_moment_μB_per_formula_unit": 4.84}, "without_it_on_the_same_k_points": {"sizes_of_spin_moments_μB": {"Pu": 4.65}, "net_spin_moment_μB_per_formula_unit": 5.0}, "list_of_orders": [{"order": "spins opposed in all of the Pu–Pu pairs at 6.10 Å and none at 8.07 Å", "energy_meV_per_magnetic_atom": -27}, {"order": "spins opposed in none of the Pu–Pu pairs at 6.10 Å and all at 8.07 Å", "energy_meV_per_magnetic_atom": -0.4}, {"order": "parallel spins", "energy_meV_per_magnetic_atom": 0}, {"order": "spins opposed in half of the Pu–Pu pairs at 6.10 Å and none at 8.07 Å", "energy_meV_per_magnetic_atom": 0.4}]}, "structure": {"cell": {"a": 8.431, "b": 8.659, "c": 8.161}, "sites": [["Li", "4k", 0, 0, 0.2563], ["Tl", "2b", 0.5, 0, 0], ["Pu", "2c", 0.5, 0, 0.5], ["Cl", "4g", 0.2018, 0, 0], ["Cl", "4h", 0.1866, 0, 0.5], ["Cl", "8n", 0, 0.2934, 0.2433]], "relaxed_in": "r²SCAN+rVV10", "starting_structure": "a calculated one from the Alexandria database"}, "ground_state": {"method": "r²SCAN+rVV10", "program": "dft", "energy_above_hull_meV_per_atom": 67}, "notes_on_the_results": {"notes": ["By their coarse meshes of k-points, the list's energies can be several meV off.", "The magnetic order is undecided, since the lowest states are too close to rank with confidence. One of them has opposed spins and no net moment, and the values are for another.", "This is the lowest state found from six collinear starts. The list's distances and energies, per Pu, are from rougher runs with fewer k-points, on the structure to which parallel spins first relaxed. With the two compared states relaxed and with the full k-points, the best other state lies 0.1 meV per Pu higher. The list leaves out further states, from +1.1 up.", "The rougher runs and the final ones disagree by far more than their k-points explain, so they probably reached different fillings of the orbitals. So the differences from parallel spins in the list aren't couplings of the spins, and the order is in doubt."]}}